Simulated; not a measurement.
{"material": "amorphous Hf₇₀Al₂₃Si₇ oxide", "family": "amorphous high-κ oxides", "design": {"base": "Hf", "second": "Al", "second_percent": 23, "third": "Si", "third_percent": 7, "fourth": null, "fourth_percent": 0, "nitrogen": 0}, "nominal_atomic_percent": {"Al": 7.97, "Hf": 24.26, "O": 65.34, "Si": 2.43}, "method": "The learned potential PET-MAD-S 1.6 cooled 6 melts of about 100 atoms (starting temperature 3900 to 4400 K) at 86 to 97 K/ps, with its pressure corrected to DFT's, to 45% of their starting temperature, and then to 300 K in a few ps. r²SCAN+rVV10 then relaxed each glass's atoms and volume at 0 K. Springs kept the hot anions from pairing. So fast a quench leaves more disorder than a real glass has, and the composition may really crystallise or unmix. VASP then calculated the cells in r²SCAN+rVV10 at one k-point, without spin. A cell counts as relaxed if no force is over 0.15 eV/Å. A learned potential proposes how the ions follow a strain or a field, and directions in which it slides are pinned. That can leave one cell's modulus a fifth too high. The moduli are Voigt's averages, an upper bound. Neighbours are counted within 1.32 times the cation's usual distance to its three nearest anions, and their means are over the cations. The mean bond length averages each kind of bond's median. The formation energy is from the elements' crystals and molecules, whose runs had their own cutoff and k-meshes, with no correction. The electrons' responses are plain r²SCAN's. The spectrum is of independent electrons on a finer mesh, with the empty bands raised by HSE06's shift. Tauc's line is fitted where α is 30,000 to 200,000 per cm, and no gap is given where it ends well below the cells' lowest transitions. The index is at 633 nm, from ε∞ in a finite field, with that spectrum's dispersion.", "check_against_measurements": {"summary": "Against measurements on dense films and bulk glasses of oxides and oxynitrides, this method's mean error, and its root-mean-square error in a change, were: density 1% low and 5% (45 cases); Young's modulus 18% low and 21% (29 cases); index 1% high and 3% (34 cases); dielectric constant κ 3% low and 37% (76 cases); Tauc gap 13% low and 23% (31 cases, and 1 with no value). Over amorphous materials of all sorts, they were 1% high and 2% for 50 bond lengths, and 1% high and 13% for 53 coordination numbers. No formation energy or thermal conductivity was compared.", "properties": {"density": {"bar": "met", "least_change_taken_as_resolved": "12%"}, "Young's modulus": {"bar": "missed, with an error in a change of 21% (23% among films), against a bar of 11% and 64% for predicting no change", "least_change_taken_as_resolved": "26%"}, "refractive index": {"bar": "missed, with an error in a change of 4.1% among films, against a bar of 3.5% and 19% for predicting no change", "least_change_taken_as_resolved": "7%"}, "dielectric constant κ": {"bar": "missed, with an error in a change of 37% (45% among films), against a bar of 15% and 90% for predicting no change", "least_change_taken_as_resolved": "57%"}, "Tauc gap": {"bar": "missed, with an error in a change of 23%, against a bar of 9% and 39% for predicting no change", "least_change_taken_as_resolved": "26%"}, "mean bond length": {"bar": "missed, with an error in a change of 2.7% among films, against a bar of 2% and 22% for predicting no change", "least_change_taken_as_resolved": "4%"}, "mean coordination number": {"bar": "missed, with an error in a change of 13% (15% among films), against a bar of 10% and 69% for predicting no change", "least_change_taken_as_resolved": "17%"}}}, "density_g_per_cm3": {"mean": 7.772, "standard_error": 0.08, "cells": 6}, "youngs_modulus_gpa": {"mean": 137.948, "standard_error": 5.139, "cells": 5}, "refractive_index": {"mean": 1.973, "standard_error": 0.012, "cells": 4}, "static_dielectric_constant": {"mean": 15.017, "standard_error": 0.688, "cells": 4}, "tauc_gap_ev": {"mean": 5.611, "standard_error": 0.077, "cells": 4}, "mean_coordination": {"mean": 5.785, "standard_error": 0.04, "cells": 6}, "mean_bond_length_angstrom": {"mean": 2.031, "standard_error": 0.004, "cells": 6}, "formation_energy_ev_per_atom": {"mean": -3.551, "standard_error": 0.009, "cells": 6}, "reuss_lower_bound_on_youngs_modulus_gpa": 122.516, "neighbours": {"Al": {"O": {"number": 4.479, "median_distance_angstrom": 1.798}}, "Hf": {"O": {"number": 6.39, "median_distance_angstrom": 2.11}}, "O": {"Al": {"number": 0.546, "median_distance_angstrom": 1.798}, "Hf": {"number": 2.368, "median_distance_angstrom": 2.11}, "Si": {"number": 0.155, "median_distance_angstrom": 1.639}}, "Si": {"O": {"number": 4.067, "median_distance_angstrom": 1.639}}}, "spectrum": {"note": "Near and below the gap it includes the defect states that so fast a quench leaves.", "photon_energy_ev": [4.6, 5.1, 5.6, 6.1, 6.6, 7.1, 7.6, 8.1, 8.6], "epsilon_2": [0.0, 0.001, 0.069, 0.273, 0.979, 2.074, 3.236, 4.146, 4.417]}, "notes_on_the_results": {"remarks": ["Cell 4 gave no elastic constants. They came out unstable, which this method's noise can cause.", "HSE06's highest filled and lowest empty levels at Γ, which may be a defect's, lie 5.16, 5.06, 5.71, 5.27 eV apart in the cells. It puts the six levels on each side of the gap 1.13 eV further apart, on average, than r²SCAN does.", "Tauc's line is fitted to the cells' mean r²SCAN spectrum of independent electrons, raised by that much, where α is 30,000 to 200,000 cm⁻¹. α first reaches 10,000 cm⁻¹ at 5.75 eV and 100,000 cm⁻¹ at 6.50 eV.", "The cells' own indices are 1.942, 1.973, 1.976, 2.002, and those cells' mean density is 7.796 g/cm³."]}, "run_times": ["melt and quench on the learned potential PET-MAD-S 1.6 (with VASP's single points, to correct its pressure), 6 runs (98 to 101 atoms): 4,480 to 9,635 s each on 4 vCPUs (AMD EPYC, Intel Xeon).", "r²SCAN+rVV10 relaxation in VASP, 6 runs (98 to 101 atoms): 319 to 516 s each on 16 vCPUs (AMD EPYC).", "r²SCAN response to a field in VASP, 4 runs (98 to 101 atoms): 1,283 to 1,733 s each on 16 vCPUs (AMD EPYC, Intel Xeon).", "r²SCAN+rVV10 force constants in VASP, 4 runs (98 to 101 atoms): 677 to 1,317 s each on 16 vCPUs (AMD EPYC, Intel Xeon).", "r²SCAN+rVV10 elastic constants in VASP, 5 runs (98 to 101 atoms): 812 to 1,976 s each on 16 vCPUs (AMD EPYC, Intel Xeon).", "HSE06 levels in VASP, 4 runs (98 to 101 atoms): 201 to 386 s each on 16 vCPUs (AMD EPYC, Intel Xeon).", "r²SCAN optical spectrum in VASP, 4 runs (98 to 101 atoms): 515 to 937 s each on 16 vCPUs (AMD EPYC, Intel Xeon).", "r²SCAN+rVV10 elastic constants in VASP, with no result: 1,331 s on 16 vCPUs (AMD EPYC)."]}